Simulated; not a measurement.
{"formula": "SrMg2MoN4", "space_group": "Pmn2_1", "property": "band gap under pressure", "method": {"name": "r²SCAN, from cells of slightly less and more volume with the shape and atoms relaxed, at 0 K", "program": "dft", "known_error": "In our tests of r²SCAN on nine mostly stiff crystals without moments, the gap's dE/d ln V was on average 1.0 eV from the measured one and its dE/dP 7 meV per GPa, though a soft crystal's error per GPa can be many times that."}, "notes": ["The remaining notes are on the crystal's structure and ground state.", "The gap in r²SCAN is typically 20 to 30% too narrow, by our tests."], "caution": "Some of these results are doubtful; see the notes after them.", "values": {"gap_slope_with_pressure_meV_per_GPa": null, "gap_slope_with_log_volume_eV": null, "least_direct_gap_slope_with_log_volume_eV": null, "hydrostatic_bulk_modulus_GPa": 98.5}, "structure": {"cell": {"a": 7.458, "b": 5.736, "c": 5.467}, "sites": [["Sr", "2a", 0, 0.1821, 0], ["Mg", "4b", 0.2467, 0.3286, 0.4843], ["Mo", "2a", 0, 0.8035, 0.4766], ["N", "2a", 0, 0.1313, 0.5218], ["N", "2a", 0, 0.7565, 0.1394], ["N", "4b", 0.2009, 0.6647, 0.6103]], "relaxed_in": "r²SCAN", "starting_structure": "a calculated one from the Alexandria database"}, "ground_state": {"method": "r²SCAN", "program": "dft", "energy_above_hull_meV_per_atom": 25, "band_gap_eV": 3.19, "magnetic_order": "none"}, "notes_on_the_results": {"notes": ["With 2% less and more volume (steps of 0.02 in ln V), and the shape and atoms relaxed, the pressure changes by +2.00 and −1.94 GPa, which is a bulk modulus of 98.5 GPa. Each 1% of volume changes a by −0.05%, b by 0.66% and c by 0.39%.", "The r²SCAN gap changes by +35 meV when squeezed and by −43 meV when stretched. Those make no single slope. The squeezed side alone gives a dE/d ln V of −1.75 eV and the stretched side −2.15, and neither counts as a result.", "The least direct gap changes by +11 meV when squeezed and by −25 meV when stretched. Those make no single slope. The squeezed side alone gives a dE/d ln V of −0.55 eV and the stretched side −1.27, and neither counts as a result."]}, "run_times": {"this_property": ["r²SCAN relaxation in a fixed cell, 8 runs (16 atoms, 160 k-points): from 13 s (3 steps) to 23 s (5 steps) on 16 vCPUs (AMD EPYC), summing to 2.3 min.", "r²SCAN single point with band energies (16 atoms, 36 k-points, bands at 59 k-points): 11 s on 16 vCPUs (AMD EPYC).", "r²SCAN single point with band energies, 2 runs (16 atoms, 36 k-points): 20 s (bands at 45 k-points) and 21 s (bands at 52 k-points) on 4 vCPUs (AMD EPYC).", "Together these used 43 vCPU-minutes."]}}